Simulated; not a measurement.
{"material": "amorphous SiO₂/largely crystalline HfO₂ with an oxide layer of 50% Ga and 50% Sn, at 3.6×10¹⁴ cations/cm²", "family": "thinner and thicker dipole layers between amorphous silica and largely crystalline hafnia", "design": {"dopant": "Sn", "codopant": "Ga", "share": 50, "cations": 4}, "added_cations_1e14_per_cm2": {"Ga": 1.81, "Sn": 1.81}, "method": "Learned potentials made this structure. NEP89 quenched the two films, and PET-MAD relaxed them, and then, with every mass set to 25 u, melted the middle of the stack at 5000 K, held it at 3200 K for 4.5 ps, cooled it to 1400 K in 9 ps and then to 100 K, and relaxed it. r²SCAN at 500 eV (PAW, Γ point, dipole correction) then relaxed it for up to 12 steps, towards 0.12 eV/Å. Atoms tagged 0 stayed where the potentials put them, and those tagged 2 moved as one body. The undoped stacks' and crystalline oxides' values were calculated beforehand in the DFT code, with the same PAW files. A threshold shift is the vacuum step of a blank, which is the same stack with a layer of HfO₂, less this stack's. The blank's layer has as many cations as this one. What HSE06 adds to the blank is taken from a blank with eight. No cell was tested for whether bonds still join the silica to the hafnia.", "check_against_measurements": "At this dose the method failed its check. With La, Al and Y, mean shifts from the blank were 0.165 V off, where predicting no shift gives 0.166, though the three came out in the measured order. From the stack with no layer, which wasn't the check's zero, they were 0.05 V off. The measured values were interpolated or scaled from other doses, and the other elements and quantities are unchecked at this one. No measured shift was compared for Ga. No measured shift was compared for Sn.", "limits": "There is no silicon channel, gate metal or fixed charge, and the layer was put at the interface by hand. The potentials have no explicit long-range electrostatics. PET-MAD's energies favour large dipoles more than r²SCAN's do, so it probably exaggerates differences between layers. The slab's free faces can set its gap. The melt's height is fixed by an assumed volume for each oxide, which the added thickness mostly repeats.", "note": "This is one small glass. Its step scatters from glass to glass by 0.6 to 1.2 V, depending on the layer, so only the mean of many is a prediction. A state's shares are as the DFT code divides it among the atoms, and another division would give other shares.", "zero_of_the_shifts": "The blank only adds HfO₂ to HfO₂, which should shift nothing, yet its vacuum step lies 0.21 ± 0.05 V from that of the stack with no layer, for an unknown cause. So the zero of these shifts is unsure by about that much, and those from the blank were mostly more negative than the measured ones.", "threshold_shift_of_all_cells_V": {"mean": 0.028, "standard_error": 0.079, "cells": 119, "mean_from_the_stack_with_no_layer": 0.277}, "left_out_of_the_mean_because": "the gap was under 0.2 eV", "r2SCAN": {"vacuum_step_hafnia_less_silica_eV": -1.997, "slab_gap_eV": 0.011, "highest_filled_state_shares": {"Si": 0.01, "O": 0.93, "Hf": 0.03, "Sn": 0.03, "Ga": 0.0}, "lowest_empty_state_shares": {"Si": 0.02, "O": 0.89, "Hf": 0.01, "Sn": 0.08, "Ga": 0.0}, "threshold_shift_V": 0.93, "largest_force_left_eV_per_angstrom": 0.119, "dopants": {"Ga": {"effective_coordination_number": 3.9, "oxygen_bond_angstrom": 1.837, "share_of_its_oxygens_on_Si": 0.38, "share_of_its_oxygens_on_Hf": 0.62}, "Sn": {"effective_coordination_number": 3.93, "oxygen_bond_angstrom": 2.084, "share_of_its_oxygens_on_Si": 1.0, "share_of_its_oxygens_on_Hf": 0.38}}, "Si_O_Si_bridges": 39, "oxygens_on_one_Si": 18, "O_O_bonds": 0}, "structure_from_the_learned_potentials": {"cell_angstrom": [10.5, 10.5, 28.0], "elements": "Si Si Si O O Si O Si O O O O O Si O Si O Si O O O Si O O Si O O O O O Si Si Si O Si Si O Si O O O O Si O Si O O O O O Si Si O O O Si Si O O O Si O O Si O O O O O O O O Hf O O O Hf O O O O O O O O O O O Hf Hf O O O O Hf O Hf Hf Hf Hf Hf O O O O Hf O Hf O Hf Hf O O O O Hf O O Hf O Hf Hf Hf O O Hf Hf O Hf Hf O O O O Hf O O O O O O O O O O O Sn Ga O Ga Sn O O O O", "tags": "10000010011110101010001000001111110011000001101000111111111011110110100012221221221222211111122111212121121212221121112221122111221221211122122111111111111", "positions_angstrom": [[3.996, 6.044, 12.026], [4.351, 6.326, 8.956], [2.448, 8.462, 8.108], [2.838, 4.144, 6.267], [7.627, 9.33, 5.41], [5.653, 1.527, 7.857], [5.22, 0.654, 9.117], [7.677, 0.293, 6.104], [6.146, 0.677, 6.538], [0.015, 3.849, 13.363], [7.378, 8.657, 11.226], [3.705, 6.271, 10.427], [6.269, 1.947, 13.76], [7.079, 5.138, 6.21], [10.4, 1.533, 14.757], [1.261, 4.443, 6.517], [9.982, 3.587, 10.295], [0.442, 7.311, 6.458], [4.422, 9.183, 10.827], [1.574, 8.473, 6.724], [0.241, 3.421, 5.716], [9.214, 2.897, 6.032], [8.346, 6.559, 12.604], [8.537, 1.519, 5.373], [8.112, 7.9, 6.04], [5.745, 7.101, 8.798], [7.882, 7.853, 7.661], [10.353, 6.924, 7.909], [10.265, 1.62, 12.114], [7.894, 2.695, 11.709], [0.271, 7.203, 9.495], [9.297, 2.306, 11.029], [5.728, 7.294, 15.859], [0.746, 5.839, 10.203], [7.291, 6.694, 8.65], [4.309, 4.074, 6.946], [5.276, 2.717, 11.484], [8.345, 7.407, 11.206], [3.362, 9.729, 8.455], [4.557, 2.524, 7.258], [8.149, 4.062, 5.648], [8.451, 0.153, 7.522], [8.473, 1.536, 8.39], [9.812, 7.876, 10.648], [3.995, 10.392, 9.855], [7.405, 5.312, 7.802], [1.438, 8.32, 9.388], [3.285, 7.091, 8.022], [7.002, 2.208, 8.46], [9.685, 7.836, 5.605], [0.5, 2.25, 13.431], [7.44, 5.742, 13.683], [7.962, 6.335, 10.04], [5.475, 6.692, 12.194], [6.713, 4.43, 13.163], [6.499, 2.939, 12.505], [3.225, 9.344, 15.6], [9.04, 1.218, 9.85], [2.127, 3.523, 10.288], [4.376, 4.826, 8.38], [10.314, 5.181, 14.226], [3.637, 4.556, 12.472], [3.007, 6.99, 12.989], [0.852, 4.273, 9.749], [0.984, 4.418, 8.137], [3.097, 0.937, 10.683], [5.798, 9.373, 13.526], [9.368, 2.627, 7.63], [7.884, 0.176, 15.398], [7.318, 6.586, 5.475], [1.026, 5.926, 5.88], [5.529, 4.662, 6.02], [1.167, 10.098, 18.516], [3.901, 6.403, 20.804], [6.388, 1.157, 22.563], [3.901, 9.903, 20.806], [6.798, 2.781, 18.317], [6.43, 6.404, 20.606], [1.183, 6.399, 20.627], [5.248, 4.712, 18.978], [6.387, 4.655, 22.561], [3.589, 1.149, 22.624], [5.266, 1.096, 18.986], [8.828, 8.151, 22.627], [1.143, 4.65, 22.584], [6.388, 8.16, 22.556], [9.158, 2.896, 20.812], [10.436, 4.57, 18.9], [6.56, 9.782, 18.429], [4.012, 4.436, 17.196], [7.972, 8.24, 18.917], [2.444, 4.726, 18.499], [5.295, 2.804, 17.008], [6.43, 9.91, 20.602], [2.44, 6.4, 22.207], [2.532, 1.114, 18.81], [1.06, 6.286, 18.45], [9.325, 4.486, 16.992], [10.275, 1.148, 21.107], [9.208, 1.171, 16.36], [7.681, 9.901, 22.191], [0.352, 8.206, 19.016], [1.185, 9.901, 20.626], [5.294, 8.151, 19.025], [8.042, 2.92, 16.624], [2.44, 2.899, 22.207], [9.755, 6.546, 17.34], [10.272, 4.648, 21.109], [6.804, 8.031, 16.838], [7.681, 6.401, 22.194], [2.44, 9.9, 22.208], [9.157, 9.899, 20.81], [5.376, 6.055, 16.882], [2.715, 9.776, 17.119], [6.432, 2.899, 20.604], [1.384, 2.869, 18.467], [4.317, 8.076, 15.585], [7.789, 0.958, 18.246], [7.68, 2.898, 22.193], [3.588, 8.15, 22.623], [5.019, 4.653, 21.088], [2.192, 6.485, 15.078], [6.539, 6.519, 18.525], [1.185, 2.895, 20.625], [3.903, 2.902, 20.808], [6.017, 0.292, 14.74], [3.965, 1.11, 17.324], [5.586, 10.401, 16.803], [5.018, 8.154, 21.085], [5.02, 1.153, 21.087], [2.085, 7.028, 16.993], [1.144, 8.152, 22.584], [8.827, 4.648, 22.625], [10.098, 9.851, 17.11], [10.274, 8.151, 21.109], [7.735, 4.786, 18.276], [2.797, 2.745, 16.952], [0.048, 1.169, 19.02], [1.144, 1.152, 22.584], [8.83, 1.147, 22.626], [0.589, 5.066, 15.669], [9.158, 6.4, 20.815], [3.587, 4.652, 22.622], [3.479, 5.105, 15.429], [2.09, 2.169, 13.194], [8.722, 5.263, 14.74], [3.278, 2.718, 11.664], [5.701, 8.517, 11.932], [3.841, 0.289, 15.174], [9.33, 8.274, 17.712], [1.531, 8.418, 12.598], [0.537, 6.526, 13.684], [10.491, 2.831, 17.063], [6.515, 6.668, 14.618], [2.025, 8.674, 14.745]]}, "structure_after_r2SCAN": {"cell_angstrom": [10.5, 10.5, 28.0], "elements": "Si Si Si O O Si O Si O O O O O Si O Si O Si O O O Si O O Si O O O O O Si Si Si O Si Si O Si O O O O Si O Si O O O O O Si Si O O O Si Si O O O Si O O Si O O O O O O O O Hf O O O Hf O O O O O O O O O O O Hf Hf O O O O Hf O Hf Hf Hf Hf Hf O O O O Hf O Hf O Hf Hf O O O O Hf O O Hf O Hf Hf Hf O O Hf Hf O Hf Hf O O O O Hf O O O O O O O O O O O Sn Ga O Ga Sn O O O O", "tags": "10000010011110101010001000001111110011000001101000111111111011110110100012221221221222211111122111212121121212221121112221122111221221211122122111111111111", "positions_angstrom": [[4.153, 6.165, 11.997], [4.351, 6.326, 8.956], [2.448, 8.462, 8.108], [2.838, 4.144, 6.267], [7.627, 9.33, 5.41], [5.653, 1.527, 7.857], [5.226, 0.673, 9.137], [7.677, 0.293, 6.104], [6.146, 0.677, 6.538], [0.219, 4.105, 13.208], [7.428, 8.793, 11.08], [3.744, 6.294, 10.441], [6.303, 2.174, 13.715], [7.079, 5.138, 6.21], [10.581, 1.859, 14.727], [1.261, 4.443, 6.517], [10.037, 3.632, 10.272], [0.442, 7.311, 6.458], [4.387, 9.3, 10.909], [1.574, 8.473, 6.724], [0.241, 3.421, 5.716], [9.214, 2.897, 6.032], [8.489, 6.774, 12.562], [8.537, 1.519, 5.373], [8.112, 7.9, 6.04], [5.745, 7.101, 8.798], [7.882, 7.853, 7.661], [10.353, 6.924, 7.909], [10.358, 1.764, 12.115], [7.958, 2.752, 11.678], [0.284, 7.25, 9.465], [9.355, 2.358, 10.989], [6.022, 7.518, 15.822], [0.755, 5.904, 10.213], [7.291, 6.694, 8.65], [4.309, 4.074, 6.946], [5.374, 3.009, 11.422], [8.391, 7.538, 11.127], [3.362, 9.729, 8.455], [4.557, 2.524, 7.258], [8.149, 4.062, 5.648], [8.451, 0.153, 7.522], [8.473, 1.536, 8.39], [9.844, 7.992, 10.571], [3.983, 10.427, 9.824], [7.405, 5.312, 7.802], [1.471, 8.343, 9.395], [3.285, 7.091, 8.022], [7.002, 2.208, 8.46], [9.685, 7.836, 5.605], [0.63, 2.497, 13.349], [7.667, 5.92, 13.659], [7.982, 6.389, 10.049], [5.579, 6.877, 12.154], [6.921, 4.626, 13.096], [6.622, 3.147, 12.483], [3.522, 9.547, 15.516], [9.076, 1.242, 9.856], [2.198, 3.681, 10.328], [4.376, 4.826, 8.38], [10.522, 5.406, 14.125], [3.92, 4.636, 12.493], [3.091, 6.992, 12.943], [0.882, 4.353, 9.736], [0.984, 4.418, 8.137], [3.128, 1.036, 10.652], [6.114, 9.561, 13.448], [9.368, 2.627, 7.63], [8.218, 0.51, 15.302], [7.318, 6.586, 5.475], [1.026, 5.926, 5.88], [5.529, 4.662, 6.02], [1.548, 10.315, 18.466], [4.328, 6.626, 20.744], [6.815, 1.38, 22.503], [4.328, 10.126, 20.746], [7.102, 3.06, 18.298], [6.857, 6.627, 20.546], [1.61, 6.622, 20.567], [5.671, 4.844, 18.89], [6.814, 4.878, 22.501], [4.015, 1.373, 22.564], [5.659, 1.34, 18.906], [9.255, 8.374, 22.567], [1.569, 4.873, 22.524], [6.815, 8.383, 22.496], [9.584, 3.12, 20.752], [10.839, 4.784, 18.823], [6.926, 9.999, 18.368], [4.384, 4.648, 17.13], [8.346, 8.447, 18.805], [2.842, 4.946, 18.441], [5.659, 3.022, 16.92], [6.857, 10.134, 20.542], [2.866, 6.624, 22.147], [2.928, 1.318, 18.751], [1.466, 6.5, 18.433], [9.701, 4.71, 16.987], [10.702, 1.371, 21.047], [9.505, 1.404, 16.45], [8.108, 10.125, 22.131], [0.739, 8.423, 18.948], [1.611, 10.125, 20.566], [5.681, 8.385, 18.959], [8.392, 3.179, 16.645], [2.866, 3.122, 22.146], [10.181, 6.755, 17.252], [10.699, 4.871, 21.049], [7.142, 8.267, 16.729], [8.107, 6.624, 22.134], [2.866, 10.124, 22.147], [9.584, 10.122, 20.75], [5.683, 6.307, 16.872], [3.036, 9.988, 17.03], [6.859, 3.123, 20.544], [1.784, 3.076, 18.423], [4.633, 8.309, 15.508], [8.154, 1.173, 18.166], [8.107, 3.121, 22.133], [4.015, 8.374, 22.563], [5.446, 4.876, 21.028], [2.443, 6.625, 15.068], [6.933, 6.765, 18.467], [1.612, 3.118, 20.565], [4.33, 3.125, 20.748], [6.322, 0.48, 14.68], [4.326, 1.332, 17.261], [5.943, 10.62, 16.721], [5.445, 8.378, 21.025], [5.447, 1.376, 21.027], [2.451, 7.231, 16.933], [1.57, 8.375, 22.524], [9.253, 4.871, 22.565], [10.458, 10.07, 17.056], [10.7, 8.374, 21.049], [8.126, 5.071, 18.238], [3.16, 2.961, 16.896], [0.437, 1.401, 18.932], [1.571, 1.375, 22.524], [9.257, 1.37, 22.566], [0.868, 5.221, 15.52], [9.585, 6.623, 20.755], [4.013, 4.875, 22.562], [3.796, 5.32, 15.357], [2.223, 2.345, 13.148], [8.953, 5.445, 14.669], [3.374, 2.813, 11.603], [5.812, 8.702, 11.887], [4.159, 0.477, 15.074], [9.74, 8.474, 17.648], [1.626, 8.473, 12.597], [0.669, 6.82, 13.67], [10.87, 3.032, 16.998], [6.72, 6.834, 14.558], [2.333, 8.85, 14.642]]}, "run_times": ["melt and quench of 2 cells with the learned potential PET-MAD, 64 runs (155 atoms): 1,915 to 4,981 s each on 4 vCPUs (AMD EPYC, Intel Xeon).", "r²SCAN relaxation, 128 runs (155 atoms): 108 to 999 s each on 16 vCPUs (AMD EPYC, Intel Xeon).", "HSE06 single point, 4 runs (155 atoms): 549 to 798 s each on 16 vCPUs (AMD EPYC, Intel Xeon)."]}